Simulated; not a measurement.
{"material": "amorphous SiO₂/largely crystalline HfO₂ with an oxide layer of 75% Ba and 25% Ge", "family": "dipole layers between amorphous silica and largely crystalline hafnia", "design": {"dopant": "Ba", "codopant": "Ge", "share": 25}, "added_cations_1e14_per_cm2": {"Ba": 5.44, "Ge": 1.81}, "method": "Learned potentials made this structure. NEP89 quenched the two films, and PET-MAD relaxed them, and then, with every mass set to 25 u, melted the middle of the stack at 5000 K, held it at 3200 K for 4.5 ps, cooled it to 1400 K in 9 ps and then to 100 K, and relaxed it. r²SCAN at 500 eV (PAW, Γ point, dipole correction) then relaxed it for up to 12 steps, towards 0.12 eV/Å. Atoms tagged 0 stayed where the potentials put them, and those tagged 2 moved as one body. The undoped stacks' and crystalline oxides' values were calculated beforehand in the DFT code, with the same PAW files. A threshold shift is the vacuum step of a blank, which is the same stack with a layer of HfO₂, less this stack's.", "check_against_measurements": "This method missed its check: for six elements, differences between mean shifts were 0.32 V off, where 0.25 was allowed and predicting no change gives 0.44. That supports a large change's direction, and not its size. The other quantities are unchecked. No measured shift was compared for Ba. No measured shift was compared for Ge.", "limits": "There is no silicon channel, gate metal or fixed charge, and the layer was put at the interface by hand. The potentials have no explicit long-range electrostatics. PET-MAD's energies favour large dipoles more than r²SCAN's do, so it probably exaggerates differences between layers. The slab's free faces can set its gap. The melt's height is fixed by an assumed volume for each oxide, which the added thickness mostly repeats.", "note": "This is one small glass. Its step scatters from glass to glass by 0.6 to 1.2 V, depending on the layer, so only the mean of many is a prediction. A state's shares are as the DFT code divides it among the atoms, and another division would give other shares.", "zero_of_the_shifts": "The blank only adds HfO₂ to HfO₂, which should shift nothing, yet its vacuum step lies 0.26 ± 0.05 V from that of the stack with no layer, for an unknown cause. So the zero of these shifts is unsure by about that much, and those from the blank were mostly more negative than the measured ones.", "threshold_shift_of_all_cells_V": {"mean": -1.152, "standard_error": 0.093, "cells": 126, "mean_from_the_stack_with_no_layer": -0.889}, "r2SCAN": {"vacuum_step_hafnia_less_silica_eV": 1.108, "slab_gap_eV": 2.887, "highest_filled_state_shares": {"O": 0.96, "Si": 0.0, "Hf": 0.04, "Ge": 0.0, "Ba": 0.0}, "lowest_empty_state_shares": {"O": 0.68, "Si": 0.21, "Hf": 0.01, "Ge": 0.01, "Ba": 0.09}, "threshold_shift_V": -2.701, "largest_force_left_eV_per_angstrom": 0.07, "dopants": {"Ba": {"effective_coordination_number": 5.47, "oxygen_bond_angstrom": 2.665, "share_of_its_oxygens_on_Si": 0.28, "share_of_its_oxygens_on_Hf": 0.64}, "Ge": {"effective_coordination_number": 3.94, "oxygen_bond_angstrom": 1.755, "share_of_its_oxygens_on_Si": 0.0, "share_of_its_oxygens_on_Hf": 0.75}}, "Si_O_Si_bridges": 46, "oxygens_on_one_Si": 4, "O_O_bonds": 0}, "structure_from_the_learned_potentials": {"cell_angstrom": [10.5, 10.5, 30.0], "elements": "O O O Si O O Si O O Si Si Si O O Si Si O Si O Si O Si Si Si O O Si O Si O O O Si Si O O Si O O Si O O Si O O O O O O O O O O Si O Si Si O O Si O O O O O O O O Si O O O O O O O Hf Hf Hf Hf Hf Hf O Hf O Hf O O O O Hf O Hf O O O Hf O O Hf O O O O O O Hf Hf O O O O Hf Hf O O O O O O O O O O Hf O O O O O Hf Hf Hf Hf O Hf O Hf O O O O O Hf O Ge Ba Ba O O O O Ba Ba O O O Ba Ba Ge O O", "tags": "100100001000001110111101111100100010100001000010111100110001100001110101211222212111111212221122221122111111212121212111212221212211222212121221111111111111111111", "positions_angstrom": [[0.778, 9.391, 12.655], [1.394, 6.51, 7.649], [8.62, 4.161, 5.391], [0.782, 6.145, 11.098], [8.257, 10.079, 8.931], [5.277, 7.773, 5.863], [3.845, 8.242, 6.431], [9.301, 0.424, 6.83], [5.106, 8.347, 10.365], [4.896, 7.31, 9.142], [1.675, 0.043, 9.017], [8.517, 4.153, 8.519], [9.757, 8.275, 7.563], [2.667, 0.768, 7.98], [8.201, 9.842, 10.534], [6.214, 0.219, 12.616], [5.28, 1.606, 12.417], [6.628, 7.547, 6.717], [4.379, 5.914, 9.821], [2.168, 10.057, 12.125], [3.911, 2.137, 10.09], [9.001, 7.48, 12.178], [4.367, 3.67, 6.434], [4.603, 8.294, 11.914], [9.363, 0.059, 11.461], [10.454, 4.742, 11.169], [8.782, 4.691, 11.43], [0.085, 6.989, 12.3], [2.022, 5.938, 6.266], [6.277, 7.185, 8.284], [8.448, 8.237, 10.842], [3.202, 4.806, 6.3], [3.911, 0.792, 6.969], [8.727, 9.536, 7.481], [6.192, 2.752, 10.14], [3.847, 7.892, 8.035], [9.803, 9.981, 12.97], [3.892, 2.138, 6.011], [4.679, 3.568, 8.023], [0.535, 7.675, 8.369], [0.061, 2.708, 6.56], [8.589, 3.375, 12.249], [7.195, 4.681, 6.062], [7.486, 8.92, 6.649], [1.434, 8.998, 8.613], [0.747, 5.16, 5.549], [6.226, 9.888, 20.902], [3.81, 9.864, 6.189], [0.337, 6.982, 9.817], [9.927, 0.606, 14.054], [5.43, 9.295, 12.844], [2.481, 0.792, 13.044], [7.202, 4.192, 7.6], [10.064, 4.243, 6.211], [8.261, 6.032, 12.265], [3.957, 5.581, 11.351], [5.148, 2.332, 8.952], [7.341, 6.294, 6.0], [0.371, 0.977, 8.816], [4.931, 2.642, 11.248], [1.959, 0.139, 10.594], [2.702, 7.331, 5.677], [9.688, 4.899, 7.662], [8.979, 2.593, 8.636], [5.714, 4.137, 5.584], [2.31, 5.709, 11.447], [4.461, 4.103, 11.846], [8.202, 4.839, 9.931], [9.943, 1.676, 7.684], [4.615, 6.7, 12.333], [5.21, 1.019, 7.965], [3.063, 8.719, 11.984], [9.973, 0.882, 24.609], [9.875, 2.922, 19.102], [1.071, 7.736, 16.318], [1.224, 3.276, 22.593], [2.976, 4.693, 23.074], [1.224, 2.03, 24.18], [8.23, 7.275, 24.184], [10.297, 3.21, 17.129], [6.476, 4.694, 23.073], [10.016, 0.67, 19.346], [4.474, 1.672, 20.11], [8.262, 3.545, 20.406], [10.239, 9.798, 20.894], [1.236, 8.472, 20.351], [8.248, 3.171, 16.484], [8.235, 8.524, 22.601], [8.364, 10.201, 18.67], [1.226, 5.803, 22.793], [9.977, 9.939, 23.087], [1.227, 8.525, 22.6], [2.87, 0.653, 19.482], [1.327, 1.682, 20.21], [9.98, 8.571, 24.563], [2.975, 8.573, 24.557], [8.225, 2.028, 24.179], [2.974, 3.326, 24.549], [6.472, 4.472, 21.007], [6.498, 3.787, 17.435], [9.974, 3.324, 24.554], [4.725, 0.555, 22.79], [0.333, 7.129, 19.136], [8.802, 7.681, 17.259], [5.914, 7.424, 19.305], [3.039, 7.455, 20.053], [4.692, 8.496, 20.477], [3.212, 3.509, 16.862], [4.727, 5.807, 22.785], [10.278, 5.318, 16.842], [6.473, 3.324, 24.544], [2.968, 4.366, 20.885], [2.973, 9.941, 23.083], [6.824, 0.637, 19.48], [2.98, 6.13, 24.602], [4.372, 9.712, 18.777], [8.227, 0.551, 22.794], [9.979, 4.558, 20.985], [3.18, 5.197, 15.933], [1.332, 9.861, 18.85], [2.975, 0.885, 24.605], [8.39, 1.504, 20.45], [1.223, 0.553, 22.796], [4.723, 3.281, 22.59], [6.475, 9.942, 23.082], [6.639, 2.713, 19.16], [6.477, 6.131, 24.601], [4.108, 9.43, 15.977], [8.231, 3.276, 22.592], [8.228, 5.804, 22.79], [7.384, 6.658, 18.247], [4.779, 3.593, 20.344], [4.724, 2.031, 24.174], [4.728, 7.277, 24.18], [9.976, 6.129, 24.606], [9.977, 4.69, 23.078], [6.219, 0.614, 17.407], [1.227, 7.276, 24.185], [4.529, 4.212, 18.426], [6.478, 8.573, 24.554], [2.973, 9.812, 20.987], [4.726, 8.529, 22.598], [6.473, 0.884, 24.603], [1.149, 3.659, 20.272], [10.317, 1.138, 17.292], [10.442, 6.994, 17.433], [1.198, 5.661, 14.716], [6.939, 3.136, 14.198], [7.957, 4.926, 18.84], [1.717, 3.76, 18.32], [1.377, 3.049, 15.795], [5.158, 3.092, 16.12], [1.624, 0.058, 15.656], [3.735, 7.082, 17.458], [6.848, 10.475, 11.117], [3.32, 1.262, 17.447], [8.896, 8.626, 13.34], [8.306, 10.211, 16.109], [0.51, 2.238, 11.989], [4.618, 0.025, 17.166], [6.352, 5.771, 16.883], [7.127, 0.564, 13.84]]}, "structure_after_r2SCAN": {"cell_angstrom": [10.5, 10.5, 30.0], "elements": "O O O Si O O Si O O Si Si Si O O Si Si O Si O Si O Si Si Si O O Si O Si O O O Si Si O O Si O O Si O O Si O O O O O O O O O O Si O Si Si O O Si O O O O O O O O Si O O O O O O O Hf Hf Hf Hf Hf Hf O Hf O Hf O O O O Hf O Hf O O O Hf O O Hf O O O O O O Hf Hf O O O O Hf Hf O O O O O O O O O O Hf O O O O O Hf Hf Hf Hf O Hf O Hf O O O O O Hf O Ge Ba Ba O O O O Ba Ba O O O Ba Ba Ge O O", "tags": "100100001000001110111101111100100010100001000010111100110001100001110101211222212111111212221122221122111111212121212111212221212211222212121221111111111111111111", "positions_angstrom": [[0.809, 9.554, 12.709], [1.394, 6.51, 7.649], [8.62, 4.161, 5.391], [0.778, 6.138, 11.085], [8.257, 10.079, 8.931], [5.277, 7.773, 5.863], [3.845, 8.242, 6.431], [9.301, 0.424, 6.83], [5.01, 8.372, 10.357], [4.896, 7.31, 9.142], [1.675, 0.043, 9.017], [8.517, 4.153, 8.519], [9.757, 8.275, 7.563], [2.667, 0.768, 7.98], [8.25, 9.935, 10.546], [6.258, 0.237, 12.601], [5.296, 1.615, 12.418], [6.628, 7.547, 6.717], [4.422, 5.906, 9.811], [2.167, 10.246, 12.142], [3.931, 2.142, 10.09], [9.066, 7.592, 12.159], [4.367, 3.67, 6.434], [4.581, 8.352, 11.937], [9.364, 0.183, 11.482], [10.453, 4.755, 11.269], [8.784, 4.736, 11.491], [0.156, 7.105, 12.234], [2.022, 5.938, 6.266], [6.277, 7.185, 8.284], [8.519, 8.334, 10.821], [3.202, 4.806, 6.3], [3.911, 0.792, 6.969], [8.727, 9.536, 7.481], [6.206, 2.76, 10.124], [3.847, 7.892, 8.035], [9.826, 10.144, 12.978], [3.892, 2.138, 6.011], [4.679, 3.568, 8.023], [0.535, 7.675, 8.369], [0.061, 2.708, 6.56], [8.505, 3.521, 12.431], [7.195, 4.681, 6.062], [7.486, 8.92, 6.649], [1.434, 8.998, 8.613], [0.747, 5.16, 5.549], [6.216, 10.741, 20.89], [3.81, 9.864, 6.189], [0.306, 6.921, 9.774], [9.942, 0.73, 14.128], [5.527, 9.287, 12.826], [2.455, 1.038, 13.007], [7.202, 4.192, 7.6], [10.064, 4.243, 6.211], [8.314, 6.156, 12.227], [3.962, 5.599, 11.34], [5.148, 2.332, 8.952], [7.341, 6.294, 6.0], [0.371, 0.977, 8.816], [4.95, 2.653, 11.247], [2.062, 0.102, 10.555], [2.702, 7.331, 5.677], [9.688, 4.899, 7.662], [8.979, 2.593, 8.636], [5.714, 4.137, 5.584], [2.32, 5.724, 11.39], [4.481, 4.124, 11.832], [8.24, 4.81, 9.956], [9.943, 1.676, 7.684], [4.559, 6.747, 12.323], [5.21, 1.019, 7.965], [3.1, 8.9, 12.168], [9.972, 1.7, 24.602], [9.876, 3.668, 19.093], [1.145, 8.418, 16.489], [1.223, 4.094, 22.587], [2.976, 5.511, 23.068], [1.223, 2.848, 24.174], [8.229, 8.093, 24.178], [10.309, 3.915, 17.122], [6.475, 5.512, 23.067], [9.98, 1.429, 19.358], [4.465, 2.481, 20.042], [8.259, 4.308, 20.421], [10.247, 10.587, 20.87], [1.276, 9.262, 20.393], [8.27, 3.971, 16.451], [8.234, 9.342, 22.595], [8.328, 10.925, 18.692], [1.225, 6.621, 22.787], [9.976, 10.757, 23.08], [1.227, 9.343, 22.594], [2.86, 1.447, 19.447], [1.314, 2.424, 20.216], [9.979, 9.389, 24.557], [2.974, 9.391, 24.55], [8.224, 2.846, 24.172], [2.973, 4.144, 24.543], [6.472, 5.258, 20.979], [6.564, 4.664, 17.418], [9.974, 4.142, 24.548], [4.724, 1.373, 22.784], [0.372, 7.828, 19.274], [8.904, 8.377, 17.366], [5.945, 8.209, 19.429], [3.068, 8.271, 20.064], [4.707, 9.326, 20.519], [3.27, 4.235, 16.886], [4.726, 6.625, 22.779], [10.37, 6.018, 16.928], [6.472, 4.142, 24.538], [2.957, 5.15, 20.848], [2.973, 10.759, 23.077], [6.788, 1.433, 19.425], [2.979, 6.948, 24.596], [4.421, 10.516, 18.774], [8.227, 1.369, 22.788], [9.98, 5.314, 20.969], [3.184, 5.907, 15.959], [1.36, 10.606, 18.814], [2.974, 1.703, 24.599], [8.345, 2.268, 20.419], [1.222, 1.371, 22.79], [4.722, 4.099, 22.584], [6.474, 10.76, 23.076], [6.639, 3.514, 19.091], [6.476, 6.949, 24.595], [4.135, 10.082, 16.0], [8.23, 4.094, 22.586], [8.227, 6.622, 22.784], [7.458, 7.472, 18.434], [4.772, 4.389, 20.345], [4.723, 2.849, 24.168], [4.728, 8.095, 24.174], [9.975, 6.947, 24.6], [9.976, 5.509, 23.072], [6.253, 1.342, 17.28], [1.226, 8.094, 24.179], [4.523, 5.018, 18.398], [6.477, 9.391, 24.548], [2.975, 10.64, 20.964], [4.726, 9.347, 22.592], [6.472, 1.702, 24.597], [1.147, 4.399, 20.292], [10.29, 1.848, 17.276], [10.514, 7.645, 17.584], [1.246, 6.542, 14.763], [6.86, 3.109, 14.352], [8.012, 5.7, 18.863], [1.749, 4.365, 18.286], [1.289, 3.769, 15.628], [5.226, 3.889, 16.132], [1.591, 0.42, 15.948], [3.861, 7.741, 17.557], [6.856, 10.523, 11.086], [3.337, 1.987, 17.372], [8.977, 8.73, 13.328], [8.324, 10.629, 16.193], [0.671, 2.827, 13.213], [4.641, 0.738, 17.136], [6.407, 6.686, 17.025], [7.178, 0.588, 13.816]]}, "run_times": ["melt and quench of 2 cells with the learned potential PET-MAD, 64 runs (162 atoms): 2,371 to 5,927 s each on 4 vCPUs (AMD EPYC, Intel Xeon).", "r²SCAN relaxation, 126 runs (162 atoms): 121 to 983 s each on 16 vCPUs (AMD EPYC, Intel Xeon).", "HSE06 single point, 4 runs (162 atoms): 377 to 1,024 s each on 16 vCPUs (AMD EPYC, Intel Xeon).", "r²SCAN relaxation (162 atoms): 635 s on 16 vCPUs (AMD EPYC)."]}